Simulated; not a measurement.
{"formula": "Si", "space_group": "Fd-3m", "property": "point defect", "of": {"defect": "Na on Si's site"}, "method": {"name": "r²SCAN supercell at one k-point, searched from several starting structures in PBEsol, corrected for its size, and set against HSE06's band edges, with the energies of the states that are stable or nearly so from a larger supercell of 128 atoms", "program": "VASP 6.6.1, with our DFT code for the band edges and the permittivity, and pydefect 0.10.1 for the correction", "known_error": "This sort of defect wasn't checked systematically, but donors' levels deeper than 0.1 eV were 0.4 eV from measured ones on average, and anion vacancies' 0.6 eV; formation energies were 0.5 eV off for Schottky and Frenkel pairs, nearly all in halides, and a like calculation of neutral oxygen vacancies was 0.8 eV off; those tests had no larger supercell."}, "caution": "Some of these results are doubtful; see the notes after them.", "structure": {"origin_choice": 2, "cell": {"a": 5.444}, "sites": [["Si", "8a", 0.125, 0.125, 0.125]], "relaxed_in": "r²SCAN", "starting_structure": "a measured one from the Crystallography Open Database"}, "values": {"host_band_gap_eV": 1.15, "stable_charges": [1, 0, -1, -2], "transition_levels": [{"charges": "+1/0", "above_valence_band_eV": 0.48, "below_conduction_band_eV": 0.67}, {"charges": "0/-1", "above_valence_band_eV": 1.01, "below_conduction_band_eV": 0.14}, {"charges": "-1/-2", "above_valence_band_eV": 1.05, "below_conduction_band_eV": 0.1}], "formation_energy_with_fermi_level_at_valence_band_top_eV": {"+1": 3.58, "0": 4.05, "-1": 5.06, "-2": 6.11, "-3": 7.92}, "formation_energy_with_fermi_level_in_mid_gap_eV": 4.05, "growth_for_these_energies": {"favours_the_defect": "most", "chemical_potentials_from_elements_at_0_K_eV": {"Na": -0.14, "Si": 0.0}, "in_equilibrium_with": ["solid NaSi from the Materials Project"]}, "unpaired_electrons": {"+1": null, "0": 1, "-1": null, "-2": 1}, "capture_of_a_carrier": {"charge_before": 1, "captures": "electron", "zero_phonon_line_eV": 0.67, "relaxation_energy_eV": 0.05, "mean_phonon_energy_meV": null, "huang_rhys_factor": null, "classical_barrier_to_nonradiative_capture_eV": null, "emission_peak_if_radiative_eV": 0.61, "emission_width_at_300_K_eV": 0.12}}, "measured": ["Measured on Si (Fd-3m): defect level below the conduction band 0.0315 eV (for Na, donor, electrical)."], "ground_state": {"method": "r²SCAN", "program": "our DFT code", "energy_above_hull_meV_per_atom": 0, "magnetic_order": "none"}, "notes_on_the_results": {"notes": ["Charges from +1 to −3 were calculated, in a supercell of 54 atoms whose images lie 11.5 Å apart. There, at one mean-value k-point, away from Γ, VASP relaxed 18 defect structures with PBEsol, and then, with r²SCAN, the best at each charge that the defect held. A relaxation stops, often at its first step in the second functional, once it is predicted to gain under 4 meV more in the first or 8 meV in the second, and that gain is counted. One that runs out of steps may have up to 50 meV left. The size correction (after Kumagai and Oba) uses a static permittivity of 11.7.", "Aligned by the mean electrostatic potential, HSE06's valence-band top lies 0.27 eV below r²SCAN's, and its conduction-band bottom 0.09 eV above r²SCAN's, whose gap is 0.79 eV with the supercell's settings. Unless it is said below, a deep level stays put while those edges move, so its depth changes by that edge's shift.", "With r²SCAN, VASP also relaxed the states that are stable or nearly so in a larger supercell, of 128 atoms whose images lie 15.4 Å apart, and corrected them likewise. That changed their energies by +0.32 eV at +1, +0.19 eV at 0, +0.32 eV at −1 and +0.03 eV at −2. The results include those changes, while the structures, the relaxation that follows a capture and any other state's energy are the first cell's. Counting from the valence-band top, the first cell alone gave (+1/0) at 0.61 eV; (0/−1) at 0.87 eV. A still larger cell might move (+1/0), (0/−1), (−1/−2) and the formation energy by up to as much again, either way.", "At a charge of −2, with one unpaired electron and 42% of the atoms' spin on one Si, it has 7 Si at 2.67 to 3.22 Å, where Si had 4 Si at 2.36 Å, and lies 1.1 Å off the site, and one Si atom has moved 1.4 Å away from the defect's site. At a charge of −1, it has 6 Si at 2.70 to 3.11 Å, where Si had 4 Si at 2.36 Å, and lies 1.1 Å off the site, and one Si atom has moved 1.2 Å away from the defect's site. At a charge of 0, with one unpaired electron and 54% of the atoms' spin on three Si, it has 6 Si at 2.68 to 3.19 Å, where Si had 4 Si at 2.36 Å, and lies 1.1 Å off the site, and one Si atom has moved 1.0 Å away from the defect's site. At a charge of +1, it has 4 Si at 2.66 to 2.89 Å, where Si had 4 Si at 2.36 Å, and lies 0.9 Å off the site, and 2 Si atoms have moved 0.7 Å away from the defect's site.", "At a charge of +1 the defect can capture an electron from the conduction-band bottom, which frees 0.67 eV. The atoms then move, by 3.0 amu^½ Å in mass-weighted distance, and give 0.05 eV to phonons, so the emission peaks at 0.61 eV. They relax too little within the cell for the phonons' energy to be told from noise, but by a classical estimate the band is 0.12 eV wide at half its height at 300 K. As it came, that energy is 49 meV, for a Huang–Rhys factor of 1.1, which is only for information. The two states' parabolas cross 1.7 eV up, which is the classical barrier to capture without light. Any error in HSE06's gap passes into these energies. With so little relaxation the barrier can't be told from noise either. In our tests in GaN, this method's emission peaks were 0.15 to 0.9 eV too low.", "The spin isn't settled, since in the first supercell, with two unpaired electrons the charge of +1 lies only about 0.11 eV higher than with none; and with two unpaired electrons the charge of −1 lies only about 0.14 eV higher than with none. That near the conduction-band bottom, and at so high a charge, (−1/−2) may not lie in the gap at all, given the error of the correction for the cell's size.", "The supercell's shape and volume were held, and the strain around this Na reaches its images, so the formation energies may be too high or too low.", "At a charge of −3, where it isn't stable, the last carriers may be the band's own, which only so small a cell holds near the defect. The size correction reaches 1.6 eV in the first supercell, so the energy at a charge of −3 is less sure. The charge −1 is stable by only 0.02 eV, which is within this method's error, so it may not be stable at all. Each charge's spin was chosen at a k-point that splits degenerate levels, and in PBEsol unless another came close there, so a higher one may be the true one. Only the nearest neighbours are listed, so longer bonds may be left out.", "This defect has no settled list of stable charges in HSE06 or DD-RSH-CAM, so the functionals aren't compared on those, or on whether it has donor or acceptor levels. The one level that can be compared is (+1/0): r²SCAN, HSE06 and DD-RSH-CAM put it 42%, 42% and 44% of the way up their gaps, and differ by 2% of the gap. Levels that aren't settled in HSE06 or DD-RSH-CAM are left out of this comparison, and the functionals may differ more on those. These results aren't independent: each hybrid starts from r²SCAN's structures and spins and tries no other charge, and r²SCAN takes HSE06's band edges.", "Across a series of dopants on Si's site in this crystal, r²SCAN, HSE06 and DD-RSH-CAM agree on the trend of the levels that all three give as values. Among 11 dopants, 61 pairs of those levels have the same charges and lie at least 5% of the gap apart in some functional, and all three put 61 of these pairs in the same order. That leaves out any level that one of them doesn't settle, on which they may agree less. On whether a dopant can turn positive, negative, both or neither anywhere in the gap, they agree for 14 of the 19 whose stable charges all three give.", "The remaining notes are on the crystal's structure and ground state.", "At its size, the gap in r²SCAN is typically 20 to 40% too narrow, by our tests, and can be under half the real one."]}, "run_times": {"this_property": ["Our DFT code, r²SCAN single point (2 atoms, 6×6×6 k-mesh): 5 s on 4 vCPUs (Intel Xeon).", "Our DFT code, HSE06 single point with band energies (2 atoms, 7×7×7 k-mesh, bands at 3 k-points): 4 s on 16 vCPUs (Intel Xeon).", "Our DFT code, r²SCAN single point with band energies (2 atoms, 432 k-points, bands at 4 k-points): 5 s on 4 vCPUs (Intel Xeon).", "Our DFT code, r²SCAN DFPT Γ-point phonons, permittivity and Born charges with their ground state (2 atoms, 7×7×7 k-mesh, 12×12×12 k-mesh for the density and further k-points of its own for the field's response): 14 s on 4 vCPUs (Intel Xeon).", "pydefect, finite-size charge corrections, 25 runs: 2 s each on 4 vCPUs (Intel Xeon), summing to 50 s.", "Its runs, timed or not, include those on the perfect crystal, and any on an element, but not those behind its hull of competing phases."]}}